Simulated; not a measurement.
{"series": "A molecule breaks one of a surface atom's bonds (the proton's relay: none; the surface: α-quartz SiO₂(10-10) with 7.6 vicinal silanols per nm²; the site: 1; the bond: to *O (a back bond); the atom's end groups: F; the atom's bonds to the solid: 3)", "what_changes": "the etchant", "about": "These values are gathered from the members' own records, and the series may have further members that aren't given here. A pair of members is compared in the methods that have both. The methods disagree on it if two put it in opposite orders, each by more than any stated margin, and it's otherwise too close to tell if one is within that margin. Signs are counted likewise. A percentage is null where the mean size is within the margin. Agreement between methods doesn't show that they're right.", "quantities": [{"quantity": "the barrier from the lowest earlier minimum on the surface to the saddle, in eV", "methods_and_checks": ["Plane-wave PAW DFT on slabs in VASP 6.6.1, with no zero-point terms. A learned potential proposed the structures, r²SCAN+rVV10 converged them, and any other method is a single point on those. Where 17 saddles from the same search were set against experiments, mostly for small molecules on silicon and metals, r²SCAN+rVV10's energy from the gas was off by 0.38 eV on average (70% of their mean size), and too low in 16. Against seven measured activation energies of eliminations from silanes, halodisilanes and germanes in the gas, r²SCAN+rVV10 with zero-point terms was off by 0.18 eV on average (8%), and missed our mark on the changes between like reactions (0.28 eV off, or about 100% of their mean size). On those molecules ωB97M-V (7%) and CCSD(T) (5%) met our marks. The highest step of one atom's removal didn't predict the measured activation energies of eight whole etches of Si and SiO₂, and missed our mark. Three of those, all by halogens or their atoms, had a stage for which no path to a stable product was found, and the other five were off by 0.8 eV on average (about 80%). These checks, and any counts of repeated searches, are from calculations in our DFT code, another code. The quickest 26 of 28 steps that were searched afresh in both codes had the same sort of outcome, though in one a search found only a part of the path. Their r²SCAN+rVV10 barriers and other energies differed by a mean 0.018 eV (under 2%), and by at most 0.05 eV but for two reaction energies (0.13 and 0.28 eV), whose searches probably found different products. The other 2 weren't compared. RPBE has no dispersion term, so can put a state that dispersion binds, as it does a large adsorbed molecule, far too high. The methods' agreement is therefore also counted without it. A value “on a cluster” is a hybrid's on the slab, corrected to the named method on a cluster that is cut from it, and so isn't independent of that hybrid's."], "agreement": {"margin": 0.03, "all methods but RPBE and CCSD(T) on a cluster and ωB97M-V on a cluster": {"on_each_pair's_order": {"agree": 6, "disagree": 0}}, "all methods": {"on_each_pair's_order": {"agree": 6, "disagree": 0}}, "HSE06-D3(BJ) against r²SCAN+rVV10": {"on_each_pair's_order": {"agree": 6, "disagree": 0}, "mean_difference": 0.187, "mean_absolute_difference_as_percent_of_the_mean_size": 8.2}, "rev-vdW-DF2 against r²SCAN+rVV10": {"on_each_pair's_order": {"agree": 6, "disagree": 0}, "mean_difference": -0.0675, "mean_absolute_difference_as_percent_of_the_mean_size": 3.0}, "RPBE against r²SCAN+rVV10": {"on_each_pair's_order": {"agree": 6, "disagree": 0}, "mean_difference": 0.375, "mean_absolute_difference_as_percent_of_the_mean_size": 16.4}, "CCSD(T) on a cluster against r²SCAN+rVV10": {"on_each_pair's_order": {"agree": 3, "disagree": 0}, "mean_difference": 0.263, "mean_absolute_difference_as_percent_of_the_mean_size": 14.6}, "ωB97M-V on a cluster against r²SCAN+rVV10": {"on_each_pair's_order": {"agree": 3, "disagree": 0}, "mean_difference": 0.13, "mean_absolute_difference_as_percent_of_the_mean_size": 7.2}}}, {"quantity": "the largest rise on the whole way from the reactants to the products, any desorption included, in eV", "methods_and_checks": ["Plane-wave PAW DFT on slabs in VASP 6.6.1, with no zero-point terms. A learned potential proposed the structures, r²SCAN+rVV10 converged them, and any other method is a single point on those. Where 17 saddles from the same search were set against experiments, mostly for small molecules on silicon and metals, r²SCAN+rVV10's energy from the gas was off by 0.38 eV on average (70% of their mean size), and too low in 16. Against seven measured activation energies of eliminations from silanes, halodisilanes and germanes in the gas, r²SCAN+rVV10 with zero-point terms was off by 0.18 eV on average (8%), and missed our mark on the changes between like reactions (0.28 eV off, or about 100% of their mean size). On those molecules ωB97M-V (7%) and CCSD(T) (5%) met our marks. The highest step of one atom's removal didn't predict the measured activation energies of eight whole etches of Si and SiO₂, and missed our mark. Three of those, all by halogens or their atoms, had a stage for which no path to a stable product was found, and the other five were off by 0.8 eV on average (about 80%). These checks, and any counts of repeated searches, are from calculations in our DFT code, another code. The quickest 26 of 28 steps that were searched afresh in both codes had the same sort of outcome, though in one a search found only a part of the path. Their r²SCAN+rVV10 barriers and other energies differed by a mean 0.018 eV (under 2%), and by at most 0.05 eV but for two reaction energies (0.13 and 0.28 eV), whose searches probably found different products. The other 2 weren't compared. RPBE has no dispersion term, so can put a state that dispersion binds, as it does a large adsorbed molecule, far too high. The methods' agreement is therefore also counted without it. A value “on a cluster” is a hybrid's on the slab, corrected to the named method on a cluster that is cut from it, and so isn't independent of that hybrid's."], "agreement": {"margin": 0.03, "all methods but RPBE and CCSD(T) on a cluster and ωB97M-V on a cluster": {"on_each_pair's_order": {"agree": 6, "disagree": 0}}, "all methods": {"on_each_pair's_order": {"agree": 6, "disagree": 0}}, "HSE06-D3(BJ) against r²SCAN+rVV10": {"on_each_pair's_order": {"agree": 6, "disagree": 0}, "mean_difference": 0.187, "mean_absolute_difference_as_percent_of_the_mean_size": 8.2}, "rev-vdW-DF2 against r²SCAN+rVV10": {"on_each_pair's_order": {"agree": 6, "disagree": 0}, "mean_difference": -0.0675, "mean_absolute_difference_as_percent_of_the_mean_size": 3.0}, "RPBE against r²SCAN+rVV10": {"on_each_pair's_order": {"agree": 6, "disagree": 0}, "mean_difference": 0.395, "mean_absolute_difference_as_percent_of_the_mean_size": 17.3}, "CCSD(T) on a cluster against r²SCAN+rVV10": {"on_each_pair's_order": {"agree": 3, "disagree": 0}, "mean_difference": 0.263, "mean_absolute_difference_as_percent_of_the_mean_size": 14.6}, "ωB97M-V on a cluster against r²SCAN+rVV10": {"on_each_pair's_order": {"agree": 3, "disagree": 0}, "mean_difference": 0.13, "mean_absolute_difference_as_percent_of_the_mean_size": 7.2}}}, {"quantity": "the saddle's energy from the gas, in eV", "methods_and_checks": ["Plane-wave PAW DFT on slabs in VASP 6.6.1, with no zero-point terms. A learned potential proposed the structures, r²SCAN+rVV10 converged them, and any other method is a single point on those. Where 17 saddles from the same search were set against experiments, mostly for small molecules on silicon and metals, r²SCAN+rVV10's energy from the gas was off by 0.38 eV on average (70% of their mean size), and too low in 16. Against seven measured activation energies of eliminations from silanes, halodisilanes and germanes in the gas, r²SCAN+rVV10 with zero-point terms was off by 0.18 eV on average (8%), and missed our mark on the changes between like reactions (0.28 eV off, or about 100% of their mean size). On those molecules ωB97M-V (7%) and CCSD(T) (5%) met our marks. The highest step of one atom's removal didn't predict the measured activation energies of eight whole etches of Si and SiO₂, and missed our mark. Three of those, all by halogens or their atoms, had a stage for which no path to a stable product was found, and the other five were off by 0.8 eV on average (about 80%). These checks, and any counts of repeated searches, are from calculations in our DFT code, another code. The quickest 26 of 28 steps that were searched afresh in both codes had the same sort of outcome, though in one a search found only a part of the path. Their r²SCAN+rVV10 barriers and other energies differed by a mean 0.018 eV (under 2%), and by at most 0.05 eV but for two reaction energies (0.13 and 0.28 eV), whose searches probably found different products. The other 2 weren't compared. RPBE has no dispersion term, so can put a state that dispersion binds, as it does a large adsorbed molecule, far too high. The methods' agreement is therefore also counted without it. A value “on a cluster” is a hybrid's on the slab, corrected to the named method on a cluster that is cut from it, and so isn't independent of that hybrid's."]}, {"quantity": "the adsorption energy, in eV", "methods_and_checks": ["Plane-wave PAW DFT on slabs in VASP 6.6.1, with no zero-point terms. A learned potential proposed the structures, r²SCAN+rVV10 converged them, and any other method is a single point on those. Where 17 saddles from the same search were set against experiments, mostly for small molecules on silicon and metals, r²SCAN+rVV10's energy from the gas was off by 0.38 eV on average (70% of their mean size), and too low in 16. Against seven measured activation energies of eliminations from silanes, halodisilanes and germanes in the gas, r²SCAN+rVV10 with zero-point terms was off by 0.18 eV on average (8%), and missed our mark on the changes between like reactions (0.28 eV off, or about 100% of their mean size). On those molecules ωB97M-V (7%) and CCSD(T) (5%) met our marks. The highest step of one atom's removal didn't predict the measured activation energies of eight whole etches of Si and SiO₂, and missed our mark. Three of those, all by halogens or their atoms, had a stage for which no path to a stable product was found, and the other five were off by 0.8 eV on average (about 80%). These checks, and any counts of repeated searches, are from calculations in our DFT code, another code. The quickest 26 of 28 steps that were searched afresh in both codes had the same sort of outcome, though in one a search found only a part of the path. Their r²SCAN+rVV10 barriers and other energies differed by a mean 0.018 eV (under 2%), and by at most 0.05 eV but for two reaction energies (0.13 and 0.28 eV), whose searches probably found different products. The other 2 weren't compared. RPBE has no dispersion term, so can put a state that dispersion binds, as it does a large adsorbed molecule, far too high. The methods' agreement is therefore also counted without it. A value “on a cluster” is a hybrid's on the slab, corrected to the named method on a cluster that is cut from it, and so isn't independent of that hybrid's."]}, {"quantity": "the reaction energy, in eV"}]}